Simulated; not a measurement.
{"formula": "RbHgSbCl6", "space_group": "P312", "property": "refractive index and optical absorption", "method": {"name": "r²SCAN+rVV10 by independent particles, moved to HSE06's gap, without excitons, local fields, phonons or spin–orbit coupling", "program": "dft", "known_error": "In our tests on 54 crystals with direct gaps over 1.2 eV, it missed the refractive index measured below the gap by 3% on average, while Abbe numbers were about a quarter too high, and absorption near the edge was often only half the measured."}, "notes": ["If p, d or f levels of Hg and Sb form a band edge, spin–orbit coupling mixes them, which can brighten a weak or forbidden transition, though not one that parity forbids, and can shrink the spread between polarisations.", "The onsets share the error of HSE06's gap. In our tests on 31 oxides and halides of Zn, Cd, Ga, In, Ge, Sn or Sb, HSE06's gap was nearly always narrower than the measured one, by 0.55 eV on average.", "The remaining notes are on the crystal's structure and ground state.", "The gap of a halide in r²SCAN+rVV10 is typically 25 to 35% too narrow, by our tests."], "caution": "Some of these results are doubtful; see the notes after them.", "values": {"refractive_index_at_long_wavelengths": 1.89, "electronic_permittivity": 3.57, "refractive_index_at_589_nm": 1.95, "refractive_index_at_589_nm_by_polarisation": {"across c": 1.97, "along c": 1.93}, "birefringence_at_long_wavelengths": 0.026, "birefringence_at_589_nm": 0.032, "abbe_number": 18, "onset_of_direct_absorption_at_1_per_μm_eV": 3.71, "onset_above_band_gap_eV": 0.31, "onset_of_direct_absorption_at_10_per_μm_eV": 4.54, "direct_absorption_at_589_nm_per_μm": 0, "efficiency_of_an_ideal_solar_cell_0.5_μm_thick_by_direct_absorption_percent": 0.3}, "structure": {"cell": {"a": 6.952, "c": 6.894}, "sites": [["Rb", "1a", 0, 0, 0], ["Hg", "1d", "1/3", "2/3", 0.5], ["Sb", "1f", "2/3", "1/3", 0.5], ["Cl", "6l", 0.377, 0.0013, 0.2762]], "relaxed_in": "r²SCAN+rVV10", "starting_structure": "a calculated one from the Alexandria database"}, "ground_state": {"method": "r²SCAN+rVV10", "program": "dft", "energy_above_hull_meV_per_atom": 61, "magnetic_order": "none"}, "notes_on_the_results": {"notes": ["Every transition is moved up by 0.73 eV, which makes the least direct gap 3.71 eV, as in HSE06. The band gap in HSE06 is 3.40 eV, and without phonons nothing is absorbed between the two.", "The transition across r²SCAN+rVV10's least direct gap, at Γ, is forbidden or nearly so: its Kane energy 2|p|²/m is under 0.01 eV. The first transition at that point whose mean Kane energy is 1 eV or more lies 1.27 eV higher.", "Some polarisation reaches 1 per μm at 3.71 eV, but from 3.85 to 4.43 eV none does, and only at 4.49 eV do they all. By axis, it is first reached at 3.71 eV across c and 4.49 eV along c. In between, the strongest absorption falls back to 0.00 per μm, at 4.00 eV.", "Up to 11 eV, the mean ε₂, smoothed by 0.1 eV, has peaks of 8.2 at 4.9 eV, 2.7 at 5.6 eV, 7.0 at 6.6 eV and 2.7 at 9.2 eV.", "A weaker band lies below the main absorption, and the onset at 1 per μm may be either's."]}, "run_times": {"this_property": ["HSE06 single point with band energies (9 atoms, 4×4×4 k-mesh, bands at 3 k-points): 46 s on 16 vCPUs (Intel Xeon).", "r²SCAN+rVV10 single point with independent-particle optics (9 atoms, 4×4×4 k-mesh, 94 bands, k·p interpolation between the k-points): 45 s on 4 vCPUs (Intel Xeon).", "r²SCAN+rVV10 single point with independent-particle optics (9 atoms, 4×4×4 k-mesh, 1 k-point for the optics, 21 empty bands): 21 s on 4 vCPUs (Intel Xeon).", "Together these used 17 vCPU-minutes."]}}